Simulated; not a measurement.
{"formula": "Li2O2", "space_group": "P6_3/mmc", "property": "large polarons", "method": {"name": "r²SCAN, by Fröhlich's model and Feynman's solution of it, from the band masses, the Born charges and the vibrations at Γ", "program": "dft", "known_error": "In our tests on six simple semiconductors and halides, the electrons' coupling lay within 20% of the value that follows from measurements in five (listed by Devreese, arXiv:cond-mat/0004497) and was half of it in CuCl (whose measured phonon we took from memory), and holes, edges of d or f bands and compounds of Pb, Bi or Po weren't tested."}, "notes": ["Masses are in electron masses, at the polar phonons' energy from each band edge, and α is the Fröhlich coupling. The model leaves out short-range forces, which can trap a carrier whatever its α.", "Here k is in the reciprocal vectors of the cell that is given.", "The remaining notes are on the crystal's structure and ground state.", "The gap in r²SCAN is typically 20 to 30% too narrow, by our tests."], "structure": {"cell": {"a": 3.112, "c": 7.595}, "sites": [["Li", "2a", 0, 0, 0], ["Li", "2c", "1/3", "2/3", 0.25], ["O", "4f", "1/3", "2/3", 0.6494]], "relaxed_in": "r²SCAN", "starting_structure": "a calculated one from the Materials Project"}, "values": {"electron_frohlich_coupling": 3.54, "electron_polaron_binding_meV": 275, "electron_polaron_mass_m_e": 2.6, "hole_frohlich_coupling": 7.62, "hole_polaron_binding_meV": null, "hole_polaron_mass_m_e": null, "mean_longitudinal_polar_phonon_meV": 72}, "ground_state": {"method": "r²SCAN", "program": "dft", "energy_above_hull_meV_per_atom": 0, "magnetic_order": "none"}, "notes_on_the_results": {"notes": ["ε∞ is 2.88 and ε₀ is 8.62, and 1/ε∞ − 1/ε₀, as a mean over directions, is 0.233. The longitudinal polar modes that screen most lie between 51 and 87 meV.", "Electrons, at Γ: the conductivity mass is 0.95, and α uses ⟨√m⟩² = 1.2. Summed over the polar modes, α is 3.54, and with a mean phonon of 74 meV the length √(ħ/2mω) is 6.6 Å. The polaron is bound by 275 meV, and its mass is 2.6. With the band's anisotropy, the coupling adds to the polaron's mass, to first order, as α = 4.54 would in a round band. By direction and band, the masses run from about 0.40 to 2.5 or more, so one mass stands for them only roughly.", "Holes, at a point near k = (0.1, 0, 0): the conductivity mass is 4.4, and α uses ⟨√m⟩² = 5.5. Summed over the polar modes, α is 7.62, and with a mean phonon of 73 meV the length √(ħ/2mω) is 3.1 Å. The polaron is bound by 665 meV, and its mass is 130. With the band's anisotropy, the coupling adds to the polaron's mass, to first order, as α = 9.03 would in a round band. By direction and band, the masses run from about 2.9 to 18 or more, so one mass stands for them only roughly. The polaron's binding and mass count as no value, since so strongly coupled a carrier may well trap itself and hop, which a large polaron's model doesn't describe.", "Each band within 0.12 eV of an edge is calculated out to 0.4 Å⁻¹ from it, and interpolated smoothly between the calculated directions. The conductivity mass is from the carriers' mean squared speed in those bands, by Boltzmann's weights. Their kT is set to two fifths of the phonons' energy, so that a parabolic band's current would be carried at that energy.", "For the coupling and the range of masses, a band is taken as a parabola in each direction, which understates α and the polaron's mass where it flattens further out. Where it doesn't reach the phonons' energy, the parabola is fitted where it comes nearest to that, and is rough. In the coupling, a split-off band counts by its Boltzmann factor at 300 K, or is left out if it's over 0.04 eV away and flat in some direction. A polaron's mass is the conductivity mass times the factor that Feynman's whole solution gives for the ellipsoid that best fits its band."]}, "run_times": {"this_property": ["r²SCAN DFPT Γ-point phonons, permittivity and Born charges with their ground state (8 atoms, 324 k-points, 400-point k-mesh for the field's response in a reduced basis): 61 s on 16 vCPUs (Intel Xeon).", "r²SCAN single point with band energies, 3 runs (8 atoms, 192 k-points): from 1 s (bands at 1 k-point) to 3 s (bands at 42 k-points) on 4 vCPUs, summing to 6 s.", "Together these used 17 vCPU-minutes."]}}